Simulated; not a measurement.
{"formula": "Cs2Ti2O5", "space_group": "C2/m", "property": "refractive index and optical absorption", "method": {"name": "r²SCAN by independent particles, moved to HSE06's gap, without excitons, local fields, phonons or spin–orbit coupling", "program": "dft", "known_error": "In our tests on 54 crystals with direct gaps over 1.2 eV, it missed the refractive index measured below the gap by 3% on average, while Abbe numbers were about a quarter too high, and absorption near the edge was often only half the measured."}, "notes": ["The onsets share the error of HSE06's gap. In our tests on 35 oxides of early transition metals to which it gave over 4 eV, HSE06's gap was always wider than the measured one, mostly an edge of absorption, by 1.0 eV on average.", "The remaining notes are on the crystal's structure and ground state.", "In a wide-gap oxide of Ti, V, Nb, Ta, Mo or W, the gap in r²SCAN is typically 0 to 15% below the measured edge of absorption, by our tests."], "structure": {"cell": {"a": 11.406, "b": 3.847, "c": 7.511, "beta": 101.28}, "sites": [["Cs", "4i", 0.3958, 0, 0.6508], ["Ti", "4i", 0.1466, 0, 0.9183], ["O", "2a", 0, 0, 0], ["O", "4i", 0.1189, 0, 0.6854], ["O", "4i", 0.3216, 0, 0.019]], "relaxed_in": "r²SCAN", "starting_structure": "a calculated one, made by putting other elements into a structure from the Materials Project or the Crystallography Open Database and relaxing it with the learned potential PET-OMat"}, "values": {"refractive_index_at_long_wavelengths": 1.88, "electronic_permittivity": 3.53, "refractive_index_at_589_nm": 1.92, "refractive_index_at_589_nm_by_polarisation": {"along b": 1.86, "nearly perpendicular to the bc plane": 1.91, "at 4° from c": 1.98}, "birefringence_at_long_wavelengths": 0.117, "birefringence_at_589_nm": 0.123, "abbe_number": 34, "onset_of_direct_absorption_at_1_per_μm_eV": 5.18, "onset_above_band_gap_eV": 0.01, "onset_of_direct_absorption_at_10_per_μm_eV": 5.52, "direct_absorption_at_589_nm_per_μm": 0, "efficiency_of_an_ideal_solar_cell_0.5_μm_thick_by_direct_absorption_percent": 0.0}, "ground_state": {"method": "r²SCAN", "program": "dft", "energy_above_hull_meV_per_atom": 0, "magnetic_order": "none"}, "notes_on_the_results": {"notes": ["Every transition is moved up by 1.25 eV, which makes the least direct gap 5.17 eV, as in HSE06. That is also its band gap.", "The transition across r²SCAN's least direct gap, at Γ, is weak: its Kane energy 2|p|²/m is 0.31 eV, as a mean over polarisations. The first transition at that point whose mean Kane energy is 1 eV or more lies 1.80 eV higher.", "Some polarisation reaches 1 per μm at 5.17 eV, and at 5.62 eV all of them do, a spread of 0.45 eV. The first polarisation lies along b and the last perpendicular to the ab plane, 90° apart.", "Up to 12 eV, the mean ε₂, smoothed by 0.1 eV, has peaks of 2.2 at 5.7 eV, 4.0 at 6.9 eV, 5.0 at 8.4 eV and 4.4 at 9.4 eV."]}, "run_times": {"this_property": ["HSE06 single point with band energies (9 atoms, 36 k-points, bands at 5 k-points): 15 s on 16 vCPUs (AMD EPYC).", "r²SCAN single point with independent-particle optics (9 atoms, 120 k-points, 60-point k-mesh for the optics, 79 bands, k·p interpolation between the k-points): 32 s on 4 vCPUs (AMD EPYC).", "r²SCAN single point with independent-particle optics (9 atoms, 120 k-points, 1 k-point for the optics, 28 empty bands): 13 s on 4 vCPUs (AMD EPYC).", "Together these used 7.0 vCPU-minutes."]}}